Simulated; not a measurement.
{"formula": "Ti3B4", "space_group": "Immm", "property": "dilute substitutional solute", "of": {"solute": "Cu"}, "method": {"name": "r²SCAN supercell, relaxed in a fixed cell and corrected for its strain", "program": "dft", "known_error": "In pure non-magnetic metals, plain r²SCAN missed 22 measured heats of solution by 0.13 eV on average and up to 0.5, 32 changes of volume by 0.6 Å³ and up to 3.8, with transition metals' the worst, and 18 bindings with a vacancy by 0.07 eV and up to 0.2, and all three heats at saturation were 0.3 to 0.7 eV too high; no compound was checked."}, "notes": ["One atom of Cu took the place of one of B or Ti in a supercell of 105 atoms that repeats every 9.8 Å, and the atoms were relaxed in the fixed cell. Each of four unlike sites was calculated.", "An element's sites are numbered in the order in which the structure lists them."], "values": {"replaces": "B", "site": ["B", "4j", 0.5, 0, 0.3683], "heat_of_solution_from_its_element_eV": 1.95, "chemical_potential_of_the_replaced_atom_for_that_heat_from_its_element_eV": -1.59, "heat_of_solution_at_saturation_eV": 2.07, "change_of_volume_Å3_per_solute_atom": 9.0}, "structure": {"cell": {"a": 3.033, "b": 3.256, "c": 13.721}, "sites": [["Ti", "2a", 0, 0, 0], ["Ti", "4j", 0.5, 0, 0.1852], ["B", "4i", 0, 0, 0.4357], ["B", "4j", 0.5, 0, 0.3683]], "relaxed_in": "r²SCAN", "starting_structure": "a calculated one from the Materials Project"}, "ground_state": {"method": "r²SCAN", "program": "dft", "energy_above_hull_meV_per_atom": 0, "magnetic_order": "none"}, "notes_on_the_results": {"notes": ["Its heat of solution on B2 is 1.95 eV, counted from fcc Cu (space group Fm-3m). That is for the growth of the host that favours the solute most, with a chemical potential, counted from the element at 0 K, of −1.59 eV for B, in equilibrium with solid TiB from the Materials Project. The heat would be 2.25 eV on B1, 2.58 eV on Ti2 and 4.70 eV on Ti1, in the growth that favours each. So those differences needn't be site preferences. The Cu prefers the site of B2 to that of Ti2 by 0.69 eV where the host is grown poorest in B, and the site of B2 to that of Ti2 by 0.58 eV where it is poorest in Ti. At saturation the heat on B2 is 2.07 eV, with chemical potentials, counted from the elements at 0 K, of −0.12 eV for Cu and −1.59 eV for B, in equilibrium with solid TiB from the Materials Project and solid TiCuB from Alexandria. That heat depends on how stable solid TiCuB really is, for which only a predicted structure was used. The higher the heat at saturation, the less dissolves.", "With the Cu on B2, relaxing moves the nearest atoms: 2 B by 0.13 Å outwards. The Cu ends 0.14 Å off the site, and as nearest neighbours has 2 B at 1.98 Å. By the cell's stress and the host's bulk modulus, each atom of Cu would swell the crystal by 9.0 Å³, or 92% of a mean atom's volume. For the fixed cell's strain, 0.04 eV has been taken off its energy there. For a large misfit, larger cells changed the heats by up to 0.2 eV in our three tests, and may change them by more. The Cu has next to no moment.", "On B1 the Cu would change the volume by +9.4 Å³, and has 3 B at 1.93 to 1.96 Å. On Ti2 it would change the volume by −2.7 Å³, and has 7 B at 2.27 to 2.67 Å. On Ti1 it would change the volume by −0.2 Å³, and has 12 B at 2.42 to 2.47 Å.", "No site between the atoms was calculated. Each cell was relaxed again after the Cu had been pushed 0.3 Å off its place, so that no symmetry could hold it. That gained no more than 0.02 eV. A lower form may still have been missed. Zero-point motion and the entropy of vibrations are left out."]}, "run_times": {"this_property": ["Choice of a supercell: 2 s on 16 vCPUs (Intel Xeon).", "r²SCAN single point, 11 runs: from 14 s (7 atoms, 2,160 k-points) to 2.5 min (105 atoms, 144 k-points) on 16 vCPUs (AMD EPYC), summing to 16 min.", "r²SCAN relaxation in a fixed cell, 12 runs (105 atoms, 3×3×3 k-mesh): from 30 s (4 steps) to 2.8 min (6 steps) on 16 vCPUs (AMD EPYC), summing to 17 min.", "Together these used 8.8 vCPU-hours.", "Its runs, timed or not, include those on the perfect crystal, but not any shared ones behind its elements' energies and its competing phases."]}}